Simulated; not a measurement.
{"formula": "YBiO4", "space_group": "P2_1/c", "property": "lattice thermal conductivity", "of": {"temperature_K": 300}, "method": {"name": "the phonons' Boltzmann equation with three-phonon, four-phonon and isotope scattering, and wave-like tunnelling between branches, on forces from r²SCAN", "program": "The DFT code, phono3py 4.13 and FourPhonon 1.3, with our own scripts for the force constants", "known_error": "In our test of r²SCAN near 300 K on 44 crystals that are bonded in three dimensions, it lay typically 13% above single crystals' measured values and 50% above polycrystals', and one in ten was off by a factor of 2."}, "notes": ["The crystal is taken as perfectly ordered, and any mixing of its elements on one kind of site, as in a solid solution, would usually lower the conductivity, and greatly if their masses differ widely.", "The conductivity is a mean over directions, for the perfect lattice as it is at 0 K, whether or not that survives to this temperature.", "The force constants were fitted to the forces in 70 randomly displaced supercells, with Born charges found by perturbation theory with r²SCAN.", "The strongest bonds set the cubic forces' share, which says little of a loosely held atom.", "The carriers' medians are weighted by the heat that each mode carries, and that of the free path needn't be the product of the other two. These medians follow whichever modes still carry the heat, so more scattering can raise them.", "Branches are counted from the lowest at each wavevector.", "The phonons' mesh has 225 wavevectors, and a listed mode's share of the heat is that of all its equivalent wavevectors together. The modes nearest Γ also stand for the longer waves that the mesh misses, so their shares, and those of the lowest frequencies, depend on the mesh.", "Tunnelling between branches is in the conductivity, and is left out of the shares of the heat and of the medians.", "Wavevectors q are in the reciprocal axes of the conventional cell.", "The vibrations are calculated without spin–orbit coupling, which can shift them with such heavy atoms.", "The remaining notes are on the crystal's structure and ground state.", "The gap in r²SCAN is typically 20 to 30% too narrow, by our tests."], "structure": {"cell": {"a": 7.716, "b": 5.446, "c": 7.712, "beta": 96.36}, "sites": [["Y", "4e", 0.1343, 0.2315, 0.3858], ["Bi", "4e", 0.3389, 0.7275, 0.1795], ["O", "4e", 0.1085, 0.5074, 0.1663], ["O", "4e", 0.1623, 0.0037, 0.112], ["O", "4e", 0.3296, 0.5941, 0.9249], ["O", "4e", 0.419, 0.0986, 0.8215]], "relaxed_in": "r²SCAN", "starting_structure": "a calculated one from the Alexandria database"}, "values": {"conductivity_W_per_m_K": 2.7, "conductivity_by_axis_W_per_m_K": {"a": 2.0, "b": 2.8, "c": 3.3}, "principal_conductivities_W_per_m_K": [2.0, 2.8, 3.4], "isotopically_pure_conductivity_W_per_m_K": 2.7, "conductivity_in_100_nm_grains_W_per_m_K": 2.1, "conductivity_by_axis_within_one_100_nm_grain_W_per_m_K": {"a": 1.6, "b": 2.2, "c": 2.4}, "frequency_below_which_heat_is_carried_in_100_nm_grains_cm-1": {"50%": 63, "90%": 242}, "percent_of_heat_by_the_lowest_three_branches_in_100_nm_grains": 59, "lattice_thermal_diffusivity_mm2_per_s": 1.1, "isochoric_heat_capacity_MJ_per_m3_K": 2.46, "heat_carriers": {"median_free_path_nm": 19, "median_speed_km_per_s": 2.6, "median_lifetime_ps": 6.8, "percent_of_heat_capacity_that_carries_half_the_heat": 0.72}, "frequency_below_which_heat_is_carried_cm-1": {"50%": 52, "90%": 189}, "percent_of_heat_by_frequency_cm-1": {"0 to 50": 48, "50 to 100": 31, "100 to 150": 9, "150 to 200": 3, "200 to 250": 2, "250 to 300": 1, "300 to 350": 1, "350 to 400": 1, "over 400": 5}, "percent_of_heat_by_branch": {"1": 18, "2": 33, "3": 18, "4": 5, "5": 3, "6": 2, "7 to 72": 22}, "modes_that_carry_the_most_heat": [{"branch": 3, "at": "q = (0, 0, 1/5)", "equivalent_wavevectors": 2, "frequency_cm-1": 49, "speed_km_per_s": 5.4, "lifetime_ps": 18, "percent_of_heat": 5.2}, {"branch": 2, "at": "q = (0, 1/9, 1/5)", "equivalent_wavevectors": 4, "frequency_cm-1": 36, "speed_km_per_s": 3.1, "lifetime_ps": 34, "percent_of_heat": 5.0}, {"branch": 1, "at": "q = (0, 0, 1/5)", "equivalent_wavevectors": 2, "frequency_cm-1": 25, "speed_km_per_s": 3.0, "lifetime_ps": 55, "percent_of_heat": 4.8}, {"branch": 3, "at": "q = (0, 1/9, 0)", "equivalent_wavevectors": 2, "frequency_cm-1": 39, "speed_km_per_s": 5.5, "lifetime_ps": 15, "percent_of_heat": 3.2}, {"branch": 2, "at": "q = (1/5, 1/9, 0)", "equivalent_wavevectors": 4, "frequency_cm-1": 34, "speed_km_per_s": 3.0, "lifetime_ps": 20, "percent_of_heat": 3.0}, {"branch": 2, "at": "q = (1/5, 0, 0)", "equivalent_wavevectors": 2, "frequency_cm-1": 23, "speed_km_per_s": 2.6, "lifetime_ps": 40, "percent_of_heat": 2.8}, {"branch": 2, "at": "q = (0, 0, 1/5)", "equivalent_wavevectors": 2, "frequency_cm-1": 27, "speed_km_per_s": 3.0, "lifetime_ps": 23, "percent_of_heat": 2.2}, {"branch": 3, "at": "q = (1/5, 0, 0)", "equivalent_wavevectors": 2, "frequency_cm-1": 46, "speed_km_per_s": 5.2, "lifetime_ps": 7.9, "percent_of_heat": 2.1}], "heat_capacity_weighted_anharmonic_linewidth_percent_of_frequency": 2.6, "cubic_forces_at_classical_thermal_displacements_percent_of_harmonic": 15, "four_phonon_percent_of_heat_carrying_phonons_scattering": 13, "tunnelling_percent_of_conductivity": 14}, "ground_state": {"method": "r²SCAN", "program": "dft", "energy_above_hull_meV_per_atom": 0, "magnetic_order": "none"}, "notes_on_the_results": {"notes": ["The direction of the lowest principal value lies 11° from a.", "The conductivity would be 15% higher without four-phonon scattering, and 1% lower in the relaxation-time approximation.", "Our own correction for the longest sound waves, which phono3py's mesh samples poorly, gives 15% of the conductivity.", "The grains' walls are taken to scatter every phonon. The conductivity in grains includes 0.39 W/(m K) of tunnelling, which was calculated again with the walls' scattering added to the modes' widths. The values by axis within one grain include tunnelling.", "Tunnelling isn't calculated again for the mean values without four-phonon scattering and with one isotope of each element, but is held at 0.39 W/(m K).", "By the fitted force constants, the lowest optical mode at Γ is 70 cm⁻¹, with 53% of its kinetic energy on Bi, 33% on Y and 14% on O; and the lowest mode of the waves that double the cell, at q = (1/2, 0, 0), is 30 cm⁻¹, moving the atoms mostly along b, with 59% of its kinetic energy on Bi, 21% on Y and 20% on O. Under 40 cm⁻¹ the fit can be off by tens of cm⁻¹, and can hide a weak instability. A mode can be low because its atoms are heavy, so these shares needn't show which atom is held most loosely.", "A separate calculation of its harmonic spectrum, by frozen waves, found no imaginary mode at its own wavevectors."]}, "run_times": {"this_property": ["Drawing of randomly displaced supercells: 2 s on 4 vCPUs (AMD EPYC).", "r²SCAN single point, 74 runs: from 9 s (72 atoms, 6 k-points) to 68 s (120 atoms, 2×2×2 k-mesh) on 16 vCPUs, summing to 29 min.", "r²SCAN DFPT permittivity and Born charges with their ground state (24 atoms, 72 k-points, further k-points of its own for the field's response): 1.9 min on 16 vCPUs (AMD EPYC).", "phono3py and FourPhonon, phonon Boltzmann transport with three-phonon scattering and randomly sampled four-phonon processes, after a fit of force constants to given forces (24 atoms, 225 three-phonon q-points): 7.5 min on 16 vCPUs (AMD EPYC).", "Together these used 10 vCPU-hours."]}}